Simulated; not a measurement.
{"formula": "Sc6Si2SbSe3", "space_group": "C2/m", "property": "Bader charges", "method": {"name": "r²SCAN, with Bader's analysis of the density", "program": "our DFT code", "known_error": "In our tests on over 100 crystals, our DFT code's and VASP's mean charges of an element differed by 0.01 e in the median, and by about 0.3 e at most, in perchlorates, where our DFT code's match a calculation with all the electrons."}, "notes": ["A Bader charge is not an oxidation state: in a salt it's usually smaller, and in an alloy it also counts how the atoms share the space.", "Our own script averages the atoms' charges, and gives any maximum of the density on a bond between two like atoms of a non-metal or metalloid to those atoms.", "Electrons between the atoms, as in an electride, count as an atom's unless the density has a maximum there.", "The values leave out spin–orbit coupling."], "values": {"mean_charges_e": {"Sc": 1.61, "Si": -1.92, "Sb": -1.57, "Se": -1.42}, "mean_basin_volumes_Å3": {"Sc": 11.6, "Si": 30.8, "Sb": 35.0, "Se": 30.5}}, "structure": {"cell": {"a": 17.157, "b": 3.912, "c": 7.907, "beta": 103.74}, "sites": [["Sc", "4i", 0.1712, 0, 0.5761], ["Sc", "4i", 0.1717, 0, 0.1027], ["Sc", "4i", 0.4929, 0, 0.7376], ["Si", "4i", 0.3325, 0, 0.664], ["Sb", "2a", 0, 0, 0], ["Se", "2c", 0, 0, 0.5], ["Se", "4i", 0.3355, 0, 0.166]], "relaxed_in": "r²SCAN", "starting_structure": "a calculated one from the Alexandria database"}, "ground_state": {"method": "r²SCAN", "program": "our DFT code", "energy_above_hull_meV_per_atom": 40, "magnetic_order": "none"}, "run_times": {"this_property": ["Our DFT code, r²SCAN single point with Bader charges (12 atoms, 405 k-points): 14 s on 16 vCPUs (AMD EPYC)."]}}